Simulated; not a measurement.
{"series": "Core levels of the products of the adsorption of XeF2 on bare oxides", "what_changes": "the oxide", "about": "These values are gathered from the members' own records, and the series may have further members that aren't given here. A pair of members is compared in the methods that have both. The methods disagree on it if two put it in opposite orders, each by more than any stated margin, and it's otherwise too close to tell if one is within that margin. Signs are counted likewise. A percentage is null where the mean size is within the margin. Agreement between methods doesn't show that they're right.", "quantities": [{"quantity": "F 1s binding energy from the clean face's vacuum level, in eV", "methods_and_checks": ["Plane-wave PAW DFT in VASP 6.6.1, as the difference of total energies with and without a core hole, corrected on a surface for the hole's periodic images. Each functional takes the same structure, which r²SCAN+rVV10 in our DFT code relaxed, mostly from a learned potential's proposal. Each element's binding energies are tied to one measured line, so the functionals' agreement on their size shows little, and it's their changes between members that test them. The runs have a frozen core, and on our test molecules r²SCAN's 2p shifts of Al, Si, P and S were on average 6 to 7% larger than all-electron PySCF's, by up to 0.6 eV, and some metals' were off by as large a share or more. A small shift whose initial- and final-state parts nearly cancel can be off by a larger one. A member with unlike atoms of an element gives the sort that its note names. Unless the quantity names an element, that atom can be of another element from one member to the next, as the one that binds comes first. Outside metals each face has its own zero, its vacuum level, so a change of binding energy between faces includes that of their potentials, and spectra wouldn't show it as it stands. Members can differ in their site and coverage, and their own records have the known errors."], "members": [{"member": "bare MgO(100)", "note": "1s of F, bonded to 3 Mg of the surface; its sort is unchecked against measurements", "r²SCAN": 689.44, "HSE06": 689.23, "PBEsol": 689.41}, {"member": "bare anatase TiO₂(101)", "note": "1s of F, bonded to Ti of the surface; the mean of 1 at 689.29 and 1 at 689.72 in r²SCAN; its sort is unchecked against measurements", "r²SCAN": 689.5, "HSE06": 689.49, "PBEsol": 689.51}, {"member": "bare monoclinic ZrO₂(-111)", "note": "1s of F, bonded to 2 Zr of the surface; its sort is unchecked against measurements", "r²SCAN": 689.9, "HSE06": 689.85, "PBEsol": 689.89}, {"member": "bare bixbyite In₂O₃(111)", "note": "1s of F, bonded to 2 In of the surface; its sort is unchecked against measurements", "r²SCAN": 688.65, "HSE06": 688.53, "PBEsol": 688.61}, {"member": "bare hexagonal La₂O₃(0001)", "note": "1s of F, bonded to 3 La of the surface; the mean of 1 at 688.20 and 1 at 689.06 in r²SCAN; its own record has a doubt; its sort is unchecked against measurements. At least one line's energy was slow to settle, as La₂O₃'s is without a hole too.", "r²SCAN": 688.63, "HSE06": 688.59, "PBEsol": 688.65}, {"member": "bare monoclinic HfO₂(-111)", "note": "1s of F, bonded to 2 Hf of the surface; its sort is unchecked against measurements", "r²SCAN": 690.26, "HSE06": 690.18, "PBEsol": 690.24}], "agreement": {"margin": 0.1, "all methods": {"on_each_member's_sign": {"agree": 6, "disagree": 0}, "on_each_pair's_order": {"agree": 13, "disagree": 0, "too_close_to_tell": 2}}, "HSE06 against r²SCAN": {"on_each_member's_sign": {"agree": 6, "disagree": 0}, "on_each_pair's_order": {"agree": 13, "disagree": 0, "too_close_to_tell": 2}, "mean_difference": -0.085, "mean_absolute_difference_as_percent_of_the_mean_size": 0.0, "mean_absolute_difference_in_changes_between_members_as_percent_of_their_mean_size": 10.6}, "PBEsol against r²SCAN": {"on_each_member's_sign": {"agree": 6, "disagree": 0}, "on_each_pair's_order": {"agree": 13, "disagree": 0, "too_close_to_tell": 2}, "mean_difference": -0.0117, "mean_absolute_difference_as_percent_of_the_mean_size": 0.0, "mean_absolute_difference_in_changes_between_members_as_percent_of_their_mean_size": 3.6}}}, {"quantity": "shift from free XeF2's F bonded to Xe, in eV", "methods_and_checks": ["Plane-wave PAW DFT in VASP 6.6.1, as the difference of total energies with and without a core hole, corrected on a surface for the hole's periodic images. Each functional takes the same structure, which r²SCAN+rVV10 in our DFT code relaxed, mostly from a learned potential's proposal. Each element's binding energies are tied to one measured line, so the functionals' agreement on their size shows little, and it's their changes between members that test them. The runs have a frozen core, and on our test molecules r²SCAN's 2p shifts of Al, Si, P and S were on average 6 to 7% larger than all-electron PySCF's, by up to 0.6 eV, and some metals' were off by as large a share or more. A small shift whose initial- and final-state parts nearly cancel can be off by a larger one. A member with unlike atoms of an element gives the sort that its note names. Unless the quantity names an element, that atom can be of another element from one member to the next, as the one that binds comes first. Outside metals each face has its own zero, its vacuum level, so a change of binding energy between faces includes that of their potentials, and spectra wouldn't show it as it stands. Members can differ in their site and coverage, and their own records have the known errors."], "members": [{"member": "bare MgO(100)", "note": "1s of F, bonded to 3 Mg of the surface; counted from free XeF2's F bonded to Xe; its sort is unchecked against measurements", "r²SCAN": -1.91, "HSE06": -1.99, "PBEsol": -2.05}, {"member": "bare anatase TiO₂(101)", "note": "1s of F, bonded to Ti of the surface; the mean of 1 at -2.06 and 1 at -1.63 in r²SCAN; counted from free XeF2's F bonded to Xe; its sort is unchecked against measurements", "r²SCAN": -1.84, "HSE06": -1.73, "PBEsol": -1.95}, {"member": "bare monoclinic ZrO₂(-111)", "note": "1s of F, bonded to 2 Zr of the surface; counted from free XeF2's F bonded to Xe; its sort is unchecked against measurements", "r²SCAN": -1.45, "HSE06": -1.37, "PBEsol": -1.57}, {"member": "bare bixbyite In₂O₃(111)", "note": "1s of F, bonded to 2 In of the surface; counted from free XeF2's F bonded to Xe; its sort is unchecked against measurements", "r²SCAN": -2.7, "HSE06": -2.69, "PBEsol": -2.85}, {"member": "bare hexagonal La₂O₃(0001)", "note": "1s of F, bonded to 3 La of the surface; the mean of 1 at -3.14 and 1 at -2.28 in r²SCAN; counted from free XeF2's F bonded to Xe; its own record has a doubt; its sort is unchecked against measurements. At least one line's energy was slow to settle, as La₂O₃'s is without a hole too.", "r²SCAN": -2.71, "HSE06": -2.63, "PBEsol": -2.81}, {"member": "bare monoclinic HfO₂(-111)", "note": "1s of F, bonded to 2 Hf of the surface; counted from free XeF2's F bonded to Xe; its sort is unchecked against measurements", "r²SCAN": -1.09, "HSE06": -1.04, "PBEsol": -1.23}], "agreement": {"margin": 0.1, "all methods": {"on_each_member's_sign": {"agree": 6, "disagree": 0}, "on_each_pair's_order": {"agree": 13, "disagree": 0, "too_close_to_tell": 2}}, "HSE06 against r²SCAN": {"on_each_member's_sign": {"agree": 6, "disagree": 0}, "on_each_pair's_order": {"agree": 13, "disagree": 0, "too_close_to_tell": 2}, "mean_difference": 0.0417, "mean_absolute_difference_as_percent_of_the_mean_size": 3.5, "mean_absolute_difference_in_changes_between_members_as_percent_of_their_mean_size": 10.0}, "PBEsol against r²SCAN": {"on_each_member's_sign": {"agree": 6, "disagree": 0}, "on_each_pair's_order": {"agree": 13, "disagree": 0, "too_close_to_tell": 2}, "mean_difference": -0.127, "mean_absolute_difference_as_percent_of_the_mean_size": 6.5, "mean_absolute_difference_in_changes_between_members_as_percent_of_their_mean_size": 3.0}}}, {"quantity": "Xe 3d5/2 binding energy from the clean face's vacuum level, in eV", "methods_and_checks": ["Plane-wave PAW DFT in VASP 6.6.1, as the difference of total energies with and without a core hole, corrected on a surface for the hole's periodic images. Each functional takes the same structure, which r²SCAN+rVV10 in our DFT code relaxed, mostly from a learned potential's proposal. Each element's binding energies are tied to one measured line, so the functionals' agreement on their size shows little, and it's their changes between members that test them. The runs have a frozen core, and on our test molecules r²SCAN's 2p shifts of Al, Si, P and S were on average 6 to 7% larger than all-electron PySCF's, by up to 0.6 eV, and some metals' were off by as large a share or more. A small shift whose initial- and final-state parts nearly cancel can be off by a larger one. A member with unlike atoms of an element gives the sort that its note names. Unless the quantity names an element, that atom can be of another element from one member to the next, as the one that binds comes first. Outside metals each face has its own zero, its vacuum level, so a change of binding energy between faces includes that of their potentials, and spectra wouldn't show it as it stands. Members can differ in their site and coverage, and their own records have the known errors."], "members": [{"member": "bare MgO(100)", "note": "3d5/2 of Xe (which has no bond to the surface); its sort is unchecked against measurements", "r²SCAN": 675.17, "HSE06": 675.13, "PBEsol": 675.12}, {"member": "bare anatase TiO₂(101)", "note": "3d5/2 of Xe (which has no bond to the surface); its sort is unchecked against measurements", "r²SCAN": 674.81, "HSE06": 674.77, "PBEsol": 674.81}, {"member": "bare monoclinic ZrO₂(-111)", "note": "3d5/2 of Xe, bonded to Zr of the surface; its sort is unchecked against measurements", "r²SCAN": 675.72, "HSE06": 675.71, "PBEsol": 675.67}, {"member": "bare hexagonal La₂O₃(0001)", "note": "3d5/2 of Xe, bonded to La of the surface; its own record has a doubt; its sort is unchecked against measurements. Its energy was slow to settle, as La₂O₃'s is without a hole too.", "r²SCAN": 676.07, "HSE06": 676.1, "PBEsol": 675.95}, {"member": "bare monoclinic HfO₂(-111)", "note": "3d5/2 of Xe, bonded to Hf of the surface; its sort is unchecked against measurements", "r²SCAN": 675.82, "HSE06": 675.79, "PBEsol": 675.76}], "agreement": {"margin": 0.1, "all methods": {"on_each_member's_sign": {"agree": 5, "disagree": 0}, "on_each_pair's_order": {"agree": 9, "disagree": 0, "too_close_to_tell": 1}}, "HSE06 against r²SCAN": {"on_each_member's_sign": {"agree": 5, "disagree": 0}, "on_each_pair's_order": {"agree": 9, "disagree": 0, "too_close_to_tell": 1}, "mean_difference": -0.018, "mean_absolute_difference_as_percent_of_the_mean_size": 0.0, "mean_absolute_difference_in_changes_between_members_as_percent_of_their_mean_size": 5.4}, "PBEsol against r²SCAN": {"on_each_member's_sign": {"agree": 5, "disagree": 0}, "on_each_pair's_order": {"agree": 9, "disagree": 0, "too_close_to_tell": 1}, "mean_difference": -0.056, "mean_absolute_difference_as_percent_of_the_mean_size": 0.0, "mean_absolute_difference_in_changes_between_members_as_percent_of_their_mean_size": 7.9}}}, {"quantity": "shift from free XeF2's Xe bonded to 2 F, in eV", "methods_and_checks": ["Plane-wave PAW DFT in VASP 6.6.1, as the difference of total energies with and without a core hole, corrected on a surface for the hole's periodic images. Each functional takes the same structure, which r²SCAN+rVV10 in our DFT code relaxed, mostly from a learned potential's proposal. Each element's binding energies are tied to one measured line, so the functionals' agreement on their size shows little, and it's their changes between members that test them. The runs have a frozen core, and on our test molecules r²SCAN's 2p shifts of Al, Si, P and S were on average 6 to 7% larger than all-electron PySCF's, by up to 0.6 eV, and some metals' were off by as large a share or more. A small shift whose initial- and final-state parts nearly cancel can be off by a larger one. A member with unlike atoms of an element gives the sort that its note names. Unless the quantity names an element, that atom can be of another element from one member to the next, as the one that binds comes first. Outside metals each face has its own zero, its vacuum level, so a change of binding energy between faces includes that of their potentials, and spectra wouldn't show it as it stands. Members can differ in their site and coverage, and their own records have the known errors."], "members": [{"member": "bare MgO(100)", "note": "3d5/2 of Xe (which has no bond to the surface); counted from free XeF2's Xe bonded to 2 F; its sort is unchecked against measurements", "r²SCAN": -4.45, "HSE06": -4.7, "PBEsol": -4.36}, {"member": "bare anatase TiO₂(101)", "note": "3d5/2 of Xe (which has no bond to the surface); counted from free XeF2's Xe bonded to 2 F; its sort is unchecked against measurements", "r²SCAN": -4.81, "HSE06": -5.06, "PBEsol": -4.66}, {"member": "bare monoclinic ZrO₂(-111)", "note": "3d5/2 of Xe, bonded to Zr of the surface; counted from free XeF2's Xe bonded to 2 F; its sort is unchecked against measurements", "r²SCAN": -3.9, "HSE06": -4.13, "PBEsol": -3.81}, {"member": "bare hexagonal La₂O₃(0001)", "note": "3d5/2 of Xe, bonded to La of the surface; counted from free XeF2's Xe bonded to 2 F; its own record has a doubt; its sort is unchecked against measurements. Its energy was slow to settle, as La₂O₃'s is without a hole too.", "r²SCAN": -3.55, "HSE06": -3.73, "PBEsol": -3.53}, {"member": "bare monoclinic HfO₂(-111)", "note": "3d5/2 of Xe, bonded to Hf of the surface; counted from free XeF2's Xe bonded to 2 F; its sort is unchecked against measurements", "r²SCAN": -3.8, "HSE06": -4.04, "PBEsol": -3.72}], "agreement": {"margin": 0.1, "all methods": {"on_each_member's_sign": {"agree": 5, "disagree": 0}, "on_each_pair's_order": {"agree": 9, "disagree": 0, "too_close_to_tell": 1}}, "HSE06 against r²SCAN": {"on_each_member's_sign": {"agree": 5, "disagree": 0}, "on_each_pair's_order": {"agree": 9, "disagree": 0, "too_close_to_tell": 1}, "mean_difference": -0.23, "mean_absolute_difference_as_percent_of_the_mean_size": 5.6, "mean_absolute_difference_in_changes_between_members_as_percent_of_their_mean_size": 5.0}, "PBEsol against r²SCAN": {"on_each_member's_sign": {"agree": 5, "disagree": 0}, "on_each_pair's_order": {"agree": 9, "disagree": 0, "too_close_to_tell": 1}, "mean_difference": 0.086, "mean_absolute_difference_as_percent_of_the_mean_size": 2.1, "mean_absolute_difference_in_changes_between_members_as_percent_of_their_mean_size": 8.5}}}, {"quantity": "shift from the substrate's own line, of a surface atom that the species has changed, in eV", "methods_and_checks": ["Plane-wave PAW DFT in VASP 6.6.1, as the difference of total energies with and without a core hole, corrected on a surface for the hole's periodic images. Each functional takes the same structure, which r²SCAN+rVV10 in our DFT code relaxed, mostly from a learned potential's proposal. Each element's binding energies are tied to one measured line, so the functionals' agreement on their size shows little, and it's their changes between members that test them. The runs have a frozen core, and on our test molecules r²SCAN's 2p shifts of Al, Si, P and S were on average 6 to 7% larger than all-electron PySCF's, by up to 0.6 eV, and some metals' were off by as large a share or more. A small shift whose initial- and final-state parts nearly cancel can be off by a larger one. A member with unlike atoms of an element gives the sort that its note names. Unless the quantity names an element, that atom can be of another element from one member to the next, as the one that binds comes first. Outside metals each face has its own zero, its vacuum level, so a change of binding energy between faces includes that of their potentials, and spectra wouldn't show it as it stands. Members can differ in their site and coverage, and their own records have the known errors."], "members": [{"member": "bare MgO(100)", "note": "2p3/2 of surface Mg bonded to 3 O, and to F of the species; its sort is unchecked against measurements", "r²SCAN": 1.23, "HSE06": 1.34, "PBEsol": 1.21}, {"member": "bare anatase TiO₂(101)", "note": "2p3/2 of surface Ti bonded to 5 O, and to F of the species; its own record has a doubt; its sort is unchecked against measurements. Its energy was slow to settle, probably as electrons drifted into a level that the hole pulls down, so every functional's value may include some or all of that transfer.", "HSE06": 0.06, "PBEsol": 0.14}, {"member": "bare monoclinic ZrO₂(-111)", "note": "3d5/2 of surface Zr bonded to 6 O, and to 2 F of the species; its sort is unchecked against measurements", "r²SCAN": 0.09, "PBEsol": 0.08}, {"member": "bare bixbyite In₂O₃(111)", "note": "3d5/2 of surface In bonded to 5 O, and to F of the species; its sort is unchecked against measurements", "r²SCAN": 0.16, "HSE06": 0.17, "PBEsol": 0.15}, {"member": "bare hexagonal La₂O₃(0001)", "note": "1s of surface O bonded to O and 4 La; its own record has a doubt; its sort is unchecked against measurements. Its energy was slow to settle, as La₂O₃'s is without a hole too.", "r²SCAN": 2.98, "HSE06": 3.08, "PBEsol": 2.88}, {"member": "bare monoclinic HfO₂(-111)", "note": "4f7/2 of surface Hf bonded to 5 O, and to 2 F of the species; its sort is unchecked against measurements", "r²SCAN": 0.04, "HSE06": 0.08, "PBEsol": 0.04}]}]}